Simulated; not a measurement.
{"formula": "Ba2RhZrO6", "space_group": "Fm-3m", "property": "magnetic ground state among collinear orders", "method": {"name": "r²SCAN", "program": "dft", "known_error": "On oxides and halides that come out as metals without a U in our tests, it told rightly whether a magnet has a net moment or is an antiferromagnet in 25 of 44, and gave moments to 32 of 38 that have no magnetic order. Its competing phases and elements may have used any of our builds. Put on one zero, their energies agreed within 0.13 meV per atom in nine of ten, but about one magnetic run in fifty ended in another state."}, "notes": ["The moments are spins alone, and a site's is that within a sphere whose radius is about 0.4 of its atom's shortest bond. That holds only a third to three quarters of a 4d or 5d ion's spin.", "Without a U, r²SCAN can turn an insulating oxide or halide with moments into a metal.", "r²SCAN can give a metal moments that are too large, or that the real one lacks, and can choose the wrong order."], "caution": "Some of these results are doubtful; see the notes after them.", "structure": {"cell": {"a": 8.185}, "sites": [["Ba", "8c", 0.25, 0.25, 0.25], ["Rh", "4a", 0, 0, 0], ["Zr", "4b", 0.5, 0.5, 0.5], ["O", "24e", 0.2452, 0, 0]], "relaxed_in": "r²SCAN", "starting_structure": "a calculated one from the Alexandria database"}, "values": {"magnetic_order": "ferromagnetic", "kind_of_order_is_decided_in_this_method": true, "net_moment_μB_per_formula_unit": 1.0, "magnetisation_T": 0.085, "site_moments_μB": {"Rh": 0.49, "O": 0.07}, "spin_polarisation_at_fermi_level_percent": -100, "whole_band_gap_of_the_insulating_spin_eV": 2.11, "list_of_orders": [{"order": "parallel spins", "energy_meV_per_magnetic_atom": 0}, {"order": "spins opposed in 1/4 of the Rh–Rh pairs at 5.79 Å", "energy_meV_per_magnetic_atom": 19.2}, {"order": "spins opposed in half of the Rh–Rh pairs at 5.79 Å", "energy_meV_per_magnetic_atom": 35}, {"order": "spins opposed in 2/3 of the Rh–Rh pairs at 5.79 Å (0.2 μB on Rh)", "energy_meV_per_magnetic_atom": 50}]}, "ground_state": {"method": "r²SCAN", "program": "dft", "energy_above_hull_meV_per_atom": 16}, "notes_on_the_results": {"notes": ["By their coarse meshes of k-points, the list's energies can be several meV off.", "The polarisation is averaged over about 0.1 eV, and is negative since it favours the minority spin.", "This is the lowest state found from 15 collinear starts. The list's distances and energies, per Rh, are from rougher runs with fewer k-points, on the structure relaxed from parallel spins. With the two compared states relaxed and with the full k-points, the best other state of short period (spins opposed in half of the pairs at 5.79 Å) lies 32 meV per Rh higher. An order that turns over less often, as with two layers up and two down, or unevenly, as with one spin in four, lies closer to parallel spins, at +17.7 meV per Rh with the full k-points, but isn't counted as the best other state. The list leaves out the state without moments, which lies at +61.", "The Rh ions lie on a symmetry axis and, by a rough count from the net moment, may have their d level partly filled. Uniform strains that split it led to no clearly lower state, but no run started from a Jahn–Teller distortion that alternates from ion to ion. So r²SCAN could have missed a gap that needs such a distortion, or an order of the orbitals or charges.", "It is a half-metal, with its gap in the majority spin.", "The ground state leaves out spin–orbit coupling, which is strong on Rh, and can change or remove the moments, and with them the order and any gap."]}}